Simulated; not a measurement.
{"formula": "Y4Ga2Ge5", "space_group": "P2/m", "property": "orbital make-up of the electronic states", "method": {"name": "r²SCAN, with Löwdin's projections of the states", "program": "our DFT code", "known_error": "In our tests on 61 crystals, our DFT code and VASP agreed within 0.05 eV on a centre and 1 point on a share nine times in ten, but another choice of orbitals often changes a share by 10 to 60% of itself, and typically moves a centre by 0.1 eV, or by 0.3 for an early metal's d and 0.7 for a metal's p."}, "notes": ["Our DFT code projects the states on free atoms' orbitals, made orthogonal by Löwdin's method, and our own script averages over energy, so counts and shares are approximate.", "A shell's centre is the mean energy of the middle 80% of its filled states, over all its element's atoms, and its marks are the means around their 10% and 90% points. Its count includes its share of the bonds, so a formally empty shell has one too.", "Energies are from the Fermi level, and states are counted down to −17 eV. A shell may have gaps between its marks, so its centre is a mean and needn't be a level. Weight in a distant band can pull a mark far out, and the centre too.", "Densities of states are of both spins, and are converged to about 5%, except beside narrow peaks and in dips. Those at the Fermi level are averaged over about 0.1 eV, so beside a steep edge they take in its tail.", "The rest of the states lies in shells that aren't named, such as most elements' outer s, or in no orbital, as between the atoms. Most metals' empty p shells aren't projected on, so their neighbours' counts and shares take in part of that weight.", "The d shell of Y is wide enough to take in part of the neighbours' states, so its weight in the filled states and at the Fermi level can be too high."], "values": {"filled_shells": {"Y 4d": {"electrons_per_atom": 2.1, "centre_eV": -2.45, "lower_mark_eV": -8.1, "upper_mark_eV": -0.4}, "Ga 4s": {"electrons_per_atom": 1.0, "centre_eV": -7.49, "lower_mark_eV": -10.5, "upper_mark_eV": -3.8}, "Ga 4p": {"electrons_per_atom": 2.3, "centre_eV": -3.41, "lower_mark_eV": -8.9, "upper_mark_eV": -1.0}, "Ge 4s": {"electrons_per_atom": 1.4, "centre_eV": -8.66, "lower_mark_eV": -11.0, "upper_mark_eV": -3.6}, "Ge 4p": {"electrons_per_atom": 2.8, "centre_eV": -3.08, "lower_mark_eV": -7.3, "upper_mark_eV": -1.1}}, "states_at_the_fermi_level_per_eV_per_atom": 0.25, "mean_states_per_eV_per_atom_in_ranges_from_the_fermi_level": {"−1.5 to 0 eV": 0.4, "−0.3 to 0 eV": 0.3, "0 to 0.3 eV": 0.25, "0 to 1.5 eV": 0.36}, "shares_at_the_fermi_level_percent": {"Y 4d": 56, "Ge 4p": 26, "Ga 4p": 8, "Ge 4s": 4, "Ga 4s": 1, "the rest": 4}, "states_at_the_fermi_level_per_eV_per_atom_of_its_element": {"Y 4d": 0.39, "Ga 4s": 0.011, "Ga 4p": 0.11, "Ge 4s": 0.025, "Ge 4p": 0.15}}, "structure": {"cell": {"a": 6.913, "b": 4.177, "c": 8.085, "beta": 90.3}, "sites": [["Y", "2m", 0.2505, 0, 0.3793], ["Y", "2m", 0.2629, 0, 0.8706], ["Ga", "2n", 0.4108, 0.5, 0.6278], ["Ge", "1b", 0, 0.5, 0], ["Ge", "2n", 0.0544, 0.5, 0.6555], ["Ge", "2n", 0.3833, 0.5, 0.1207]], "relaxed_in": "r²SCAN", "starting_structure": "a calculated one from the Alexandria database"}, "ground_state": {"method": "r²SCAN", "program": "our DFT code", "energy_above_hull_meV_per_atom": 0, "magnetic_order": "none"}, "notes_on_the_results": {"notes": ["Within 1.5 eV of the Fermi level the density of states, per eV and atom and averaged over about 0.1 eV, is highest (0.60) at the lower end of that range. Within 1.5 eV of the Fermi level it is lowest (0.25) at +0.05 eV."]}, "run_times": {"this_property": ["Our DFT code, r²SCAN single point with density of states (11 atoms, 225 k-points, 1,280-point k-mesh for the density of states): 42 s on 16 vCPUs (AMD EPYC)."]}}